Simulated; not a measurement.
{"formula": "Cm2AuP2O", "space_group": "C2/m", "property": "Mössbauer parameters", "of": {"nucleus": "197Au"}, "method": {"name": "r²SCAN", "program": "dft", "known_error": "Those of linear gold(I) were 11 to 38% too small, and those of square-planar gold(III) up to 1.9 mm/s off, most of all where the measured one is near zero. These runs use the DFT code's usual PAW data, as the ground state did."}, "notes": ["The hyperfine field rests on the calculated magnetic order, leaves out its orbital and dipolar parts, which can be as large, and isn't given as a value. It has hardly been tested at this nucleus, and may be several times off.", "Spin–orbit coupling is left out, which can move the gradients at and beside Cm and Au. In our tests it moved some heavy elements' by next to nothing, and Bi's in Bi₂Se₃ by over half.", "The gradients are those of the magnetic state, whose order, uneven filling of the orbitals or slight distortion can give a site a gradient or an asymmetry that the structure's symmetry forbids.", "The line was fitted to shifts from −1.47 to +2.45 mm/s, so one outside that range may be further off.", "The remaining notes are on the crystal's structure and ground state.", "Nearly all the compounds of Cm from which the hull is built are copies of like elements' compounds, so a missing competing phase is likelier than usual.", "r²SCAN can choose the wrong magnetic order in a metal."], "caution": "The crystal's structure or ground state is in some doubt; see the notes after the results.", "structure": {"cell": {"a": 15.045, "b": 4.185, "c": 9.783, "beta": 130.38}, "sites": [["Cm", "4i", 0.1312, 0, 0.4501], ["Cm", "4i", 0.1763, 0, 0.12], ["Au", "4i", 0.4152, 0, 0.2028], ["P", "4i", 0.1486, 0, 0.7648], ["P", "4i", 0.4478, 0, 0.853], ["O", "4i", 0.2788, 0, 0.4277]], "relaxed_in": "r²SCAN", "starting_structure": "a guess, made by putting other elements into another crystal's structure, with its cell estimated from like compounds, by learned potentials and a fit to DFT's volumes"}, "values": {"sites": {"Au": {"isomer_shift_mm_per_s": null, "quadrupole_splitting_mm_per_s": 6.05, "Vzz_1e21_V_per_m2": 56.3, "asymmetry": 0.29, "Vzz_axis": "at 90° to its shortest bond (to P)", "contact_hyperfine_field_T": null}}}, "ground_state": {"method": "r²SCAN", "program": "dft", "energy_above_hull_meV_per_atom": 6, "magnetic_order": "antiferromagnetic", "kind_of_order_is_decided_in_this_method": false}, "notes_on_the_results": {"notes": ["The parameters are for atoms at rest. Velocities are for the γ ray of 77.3 keV. The splitting has the sign of eQVzz, for the ground level's tabulated quadrupole moment Q of +547 mb (Stone, IAEA, INDC(NDS)-0833, 2021).", "At Au the isomer shift comes out as +3.21 mm/s.", "At Au the calculation gives a contact hyperfine field of size 9.1 T.", "By Löwdin's projections in the DFT code, Au's d orbitals hold 9.56 electrons, and dxy + dx²−y² − (dxz + dyz)/2 − dz² is −0.08, with z along the axis of Vzz. These counts move charge from anions to cations, so they compare only between sites with like neighbours, and to about 0.03 electron. A positive imbalance makes Vzz more positive, but uneven p orbitals, which aren't counted, often outweigh it.", "The isomer shift is against a source in Pt, from the density at the nucleus by a straight line that is fitted to the measured shifts of 12 sites. It misses those by nearly a fifth of their range, so the shift isn't given as a value.", "The remaining notes are on the crystal's structure and ground state.", "The magnetic order is undecided, since the lowest states are too close to rank with confidence.", "The ground state's bands, in r²SCAN, touch or overlap only slightly, and that functional can close a real gap."]}, "run_times": {"this_property": ["r²SCAN single point with electric field gradients (24 atoms, 450 k-points, spin-polarised): 2.5 min on 16 vCPUs (Intel Xeon).", "r²SCAN single point with electric field gradients on a coarser k-mesh as a check (24 atoms, 225 k-points, spin-polarised): 73 s on 16 vCPUs (Intel Xeon).", "r²SCAN single point (24 atoms, 225 k-points, spin-polarised): 2.5 min on 16 vCPUs (Intel Xeon).", "Together these used 99 vCPU-minutes."]}}